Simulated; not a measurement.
{"formula": "Cs2ThBr4Cl2", "space_group": "C2/m", "property": "Bader charges", "method": {"name": "r²SCAN+rVV10, with Bader's analysis of the density", "program": "our DFT code", "known_error": "In our tests on over 100 crystals, our DFT code's and VASP's mean charges of an element differed by 0.01 e in the median, and by about 0.3 e at most, in perchlorates, where our DFT code's match a calculation with all the electrons."}, "notes": ["A Bader charge is not an oxidation state: in a salt it's usually smaller, and in an alloy it also counts how the atoms share the space.", "Our own script averages the atoms' charges, and gives any maximum of the density on a bond between two like atoms of a non-metal or metalloid to those atoms.", "The values leave out spin–orbit coupling.", "The remaining notes are on the crystal's structure and ground state.", "The gap of a halide in r²SCAN+rVV10 is typically 25 to 35% too narrow, by our tests."], "values": {"mean_charges_e": {"Cs": 0.87, "Th": 2.48, "Br": -0.69, "Cl": -0.72}, "mean_basin_volumes_Å3": {"Cs": 39.4, "Th": 20.4, "Br": 40.2, "Cl": 34.8}}, "structure": {"cell": {"a": 13.338, "b": 7.813, "c": 7.875, "beta": 126.5}, "sites": [["Cs", "4i", 0.2493, 0, 0.7598], ["Th", "2a", 0, 0, 0], ["Br", "8j", 0.0119, 0.2564, 0.2673], ["Cl", "4i", 0.2477, 0, 0.2244]], "relaxed_in": "r²SCAN+rVV10", "starting_structure": "a calculated one, made by putting other elements into a structure from the Materials Project or the Crystallography Open Database and relaxing it with the learned potential PET-OMat"}, "ground_state": {"method": "r²SCAN+rVV10", "program": "our DFT code", "energy_above_hull_meV_per_atom": 14, "magnetic_order": "none"}, "run_times": {"this_property": ["Our DFT code, r²SCAN+rVV10 single point with Bader charges (9 atoms, 5×5×5 k-mesh): 22 s on 4 vCPUs (Intel Xeon)."]}}